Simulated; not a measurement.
{"series": "on α-cristobalite SiO₂(101) with 4.9 single silanols per nm²: first InCl₃ monomer binds at O–H and loses Cl as HCl; and in this step a molecule binds to the grafted group, whose Cl leaves with one SiMe₃", "what_changes": "the molecule", "about": "These values are gathered from the members' own records, and the series may have further members that aren't given here. A pair of members is compared in the methods that have both. The methods disagree on it if two put it in opposite orders, each by more than any stated margin, and it's otherwise too close to tell if one is within that margin. Signs are counted likewise. A percentage is null where the mean size is within the margin. Agreement between methods doesn't show that they're right.", "quantities": [{"quantity": "the barrier from the lowest earlier minimum on the surface to the saddle, in eV", "methods_and_checks": ["Plane-wave PAW DFT on slabs in VASP 6.6.1, with no zero-point terms. A learned potential proposed the structures, r²SCAN+rVV10 converged them, and any other method is a single point on those. This sort of step hasn't been checked against measurements. Where 17 of our saddles' energies from the gas were set against experiments, mostly for small molecules on silicon and metals, r²SCAN+rVV10 was off by 0.38 eV on average (70% of their mean size), and too low in 16. On the same structures the error was 0.30 eV (55%) in rev-vdW-DF2, 0.28 eV (51%) in RPBE. These checks, and any counts of repeated searches, are from calculations in our DFT code, another code. On our DFT code's structures for 81 cases, VASP's barriers and energies differed from that code's by a mean 0.016 eV in r²SCAN+rVV10 (1.4% of their mean size), by 0.009 eV or less in HSE06-D3(BJ) and RPBE (under 1%), and by 0.031 eV in rev-vdW-DF2 (3%). In the 38 quickest of 64 cases that were repeated whole, r²SCAN+rVV10's values differed by a median 0.013 eV (1%). But three of those searches ended with another path or site, and had values up to fourfold, or 1.5 eV, apart. RPBE has no dispersion term, so can put a state that dispersion binds, as it does a large adsorbed molecule, far too high. The methods' agreement is therefore also counted without it. A value “on a cluster” is a hybrid's on the slab, corrected to the named method on a cluster that is cut from it, and so isn't independent of that hybrid's."], "members": [{"member": "Se(SiMe₃)₂", "r²SCAN+rVV10": 1.23, "HSE06-D3(BJ)": 1.22, "rev-vdW-DF2": 1.08, "RPBE": 0.95, "ωB97M-V on a cluster": 1.21}, {"member": "Te(SiMe₃)₂", "r²SCAN+rVV10": 1.1, "HSE06-D3(BJ)": 1.09, "rev-vdW-DF2": 0.98, "RPBE": 0.97, "ωB97M-V on a cluster": 1.09}], "agreement": {"margin": 0.03, "all methods but RPBE and ωB97M-V on a cluster": {"on_each_member's_sign": {"agree": 2, "disagree": 0}, "on_each_pair's_order": {"agree": 1, "disagree": 0}}, "all methods": {"on_each_member's_sign": {"agree": 2, "disagree": 0}, "on_each_pair's_order": {"agree": 0, "disagree": 0, "too_close_to_tell": 1}}, "HSE06-D3(BJ) against r²SCAN+rVV10": {"on_each_member's_sign": {"agree": 2, "disagree": 0}, "on_each_pair's_order": {"agree": 1, "disagree": 0}, "mean_difference": -0.01, "mean_absolute_difference_as_percent_of_the_mean_size": 0.9, "mean_absolute_difference_in_changes_between_members_as_percent_of_their_mean_size": 0.0}, "rev-vdW-DF2 against r²SCAN+rVV10": {"on_each_member's_sign": {"agree": 2, "disagree": 0}, "on_each_pair's_order": {"agree": 1, "disagree": 0}, "mean_difference": -0.135, "mean_absolute_difference_as_percent_of_the_mean_size": 11.6, "mean_absolute_difference_in_changes_between_members_as_percent_of_their_mean_size": 23.1}, "RPBE against r²SCAN+rVV10": {"on_each_member's_sign": {"agree": 2, "disagree": 0}, "on_each_pair's_order": {"agree": 0, "disagree": 0, "too_close_to_tell": 1}, "mean_difference": -0.205, "mean_absolute_difference_as_percent_of_the_mean_size": 17.6, "mean_absolute_difference_in_changes_between_members_as_percent_of_their_mean_size": 115.4}, "ωB97M-V on a cluster against r²SCAN+rVV10": {"on_each_member's_sign": {"agree": 2, "disagree": 0}, "on_each_pair's_order": {"agree": 1, "disagree": 0}, "mean_difference": -0.015, "mean_absolute_difference_as_percent_of_the_mean_size": 1.3, "mean_absolute_difference_in_changes_between_members_as_percent_of_their_mean_size": 7.7}}}, {"quantity": "the largest rise on the whole way from the reactants to the products, any desorption included, in eV", "methods_and_checks": ["Plane-wave PAW DFT on slabs in VASP 6.6.1, with no zero-point terms. A learned potential proposed the structures, r²SCAN+rVV10 converged them, and any other method is a single point on those. This sort of step hasn't been checked against measurements. Where 17 of our saddles' energies from the gas were set against experiments, mostly for small molecules on silicon and metals, r²SCAN+rVV10 was off by 0.38 eV on average (70% of their mean size), and too low in 16. On the same structures the error was 0.30 eV (55%) in rev-vdW-DF2, 0.28 eV (51%) in RPBE. These checks, and any counts of repeated searches, are from calculations in our DFT code, another code. On our DFT code's structures for 81 cases, VASP's barriers and energies differed from that code's by a mean 0.016 eV in r²SCAN+rVV10 (1.4% of their mean size), by 0.009 eV or less in HSE06-D3(BJ) and RPBE (under 1%), and by 0.031 eV in rev-vdW-DF2 (3%). In the 38 quickest of 64 cases that were repeated whole, r²SCAN+rVV10's values differed by a median 0.013 eV (1%). But three of those searches ended with another path or site, and had values up to fourfold, or 1.5 eV, apart. RPBE has no dispersion term, so can put a state that dispersion binds, as it does a large adsorbed molecule, far too high. The methods' agreement is therefore also counted without it. A value “on a cluster” is a hybrid's on the slab, corrected to the named method on a cluster that is cut from it, and so isn't independent of that hybrid's."], "members": [{"member": "Se(SiMe₃)₂", "r²SCAN+rVV10": 1.23, "HSE06-D3(BJ)": 1.22, "rev-vdW-DF2": 1.08, "RPBE": 1.01, "ωB97M-V on a cluster": 1.21}, {"member": "Te(SiMe₃)₂", "r²SCAN+rVV10": 1.1, "HSE06-D3(BJ)": 1.09, "rev-vdW-DF2": 0.98, "RPBE": 0.97, "ωB97M-V on a cluster": 1.09}], "agreement": {"margin": 0.03, "all methods but RPBE and ωB97M-V on a cluster": {"on_each_member's_sign": {"agree": 2, "disagree": 0}, "on_each_pair's_order": {"agree": 1, "disagree": 0}}, "all methods": {"on_each_member's_sign": {"agree": 2, "disagree": 0}, "on_each_pair's_order": {"agree": 1, "disagree": 0}}, "HSE06-D3(BJ) against r²SCAN+rVV10": {"on_each_member's_sign": {"agree": 2, "disagree": 0}, "on_each_pair's_order": {"agree": 1, "disagree": 0}, "mean_difference": -0.01, "mean_absolute_difference_as_percent_of_the_mean_size": 0.9, "mean_absolute_difference_in_changes_between_members_as_percent_of_their_mean_size": 0.0}, "rev-vdW-DF2 against r²SCAN+rVV10": {"on_each_member's_sign": {"agree": 2, "disagree": 0}, "on_each_pair's_order": {"agree": 1, "disagree": 0}, "mean_difference": -0.135, "mean_absolute_difference_as_percent_of_the_mean_size": 11.6, "mean_absolute_difference_in_changes_between_members_as_percent_of_their_mean_size": 23.1}, "RPBE against r²SCAN+rVV10": {"on_each_member's_sign": {"agree": 2, "disagree": 0}, "on_each_pair's_order": {"agree": 1, "disagree": 0}, "mean_difference": -0.175, "mean_absolute_difference_as_percent_of_the_mean_size": 15.0, "mean_absolute_difference_in_changes_between_members_as_percent_of_their_mean_size": 69.2}, "ωB97M-V on a cluster against r²SCAN+rVV10": {"on_each_member's_sign": {"agree": 2, "disagree": 0}, "on_each_pair's_order": {"agree": 1, "disagree": 0}, "mean_difference": -0.015, "mean_absolute_difference_as_percent_of_the_mean_size": 1.3, "mean_absolute_difference_in_changes_between_members_as_percent_of_their_mean_size": 7.7}}}, {"quantity": "the saddle's energy from the gas, in eV", "methods_and_checks": ["Plane-wave PAW DFT on slabs in VASP 6.6.1, with no zero-point terms. A learned potential proposed the structures, r²SCAN+rVV10 converged them, and any other method is a single point on those. This sort of step hasn't been checked against measurements. Where 17 of our saddles' energies from the gas were set against experiments, mostly for small molecules on silicon and metals, r²SCAN+rVV10 was off by 0.38 eV on average (70% of their mean size), and too low in 16. On the same structures the error was 0.30 eV (55%) in rev-vdW-DF2, 0.28 eV (51%) in RPBE. These checks, and any counts of repeated searches, are from calculations in our DFT code, another code. On our DFT code's structures for 81 cases, VASP's barriers and energies differed from that code's by a mean 0.016 eV in r²SCAN+rVV10 (1.4% of their mean size), by 0.009 eV or less in HSE06-D3(BJ) and RPBE (under 1%), and by 0.031 eV in rev-vdW-DF2 (3%). In the 38 quickest of 64 cases that were repeated whole, r²SCAN+rVV10's values differed by a median 0.013 eV (1%). But three of those searches ended with another path or site, and had values up to fourfold, or 1.5 eV, apart. RPBE has no dispersion term, so can put a state that dispersion binds, as it does a large adsorbed molecule, far too high. The methods' agreement is therefore also counted without it. A value “on a cluster” is a hybrid's on the slab, corrected to the named method on a cluster that is cut from it, and so isn't independent of that hybrid's."], "members": [{"member": "Se(SiMe₃)₂", "r²SCAN+rVV10": -0.14, "HSE06-D3(BJ)": -0.23, "rev-vdW-DF2": -0.22, "RPBE": 1.01, "ωB97M-V on a cluster": -0.19}, {"member": "Te(SiMe₃)₂", "r²SCAN+rVV10": -0.29, "HSE06-D3(BJ)": -0.42, "rev-vdW-DF2": -0.38, "RPBE": 0.98, "ωB97M-V on a cluster": -0.33}], "agreement": {"margin": 0.03, "all methods but RPBE and ωB97M-V on a cluster": {"on_each_member's_sign": {"agree": 2, "disagree": 0}, "on_each_pair's_order": {"agree": 1, "disagree": 0}}, "all methods": {"on_each_member's_sign": {"agree": 0, "disagree": 2}, "on_each_pair's_order": {"agree": 0, "disagree": 0, "too_close_to_tell": 1}}, "HSE06-D3(BJ) against r²SCAN+rVV10": {"on_each_member's_sign": {"agree": 2, "disagree": 0}, "on_each_pair's_order": {"agree": 1, "disagree": 0}, "mean_difference": -0.11, "mean_absolute_difference_as_percent_of_the_mean_size": 51.2, "mean_absolute_difference_in_changes_between_members_as_percent_of_their_mean_size": 26.7}, "rev-vdW-DF2 against r²SCAN+rVV10": {"on_each_member's_sign": {"agree": 2, "disagree": 0}, "on_each_pair's_order": {"agree": 1, "disagree": 0}, "mean_difference": -0.085, "mean_absolute_difference_as_percent_of_the_mean_size": 39.5, "mean_absolute_difference_in_changes_between_members_as_percent_of_their_mean_size": 6.7}, "RPBE against r²SCAN+rVV10": {"on_each_member's_sign": {"agree": 0, "disagree": 2}, "on_each_pair's_order": {"agree": 0, "disagree": 0, "too_close_to_tell": 1}, "mean_difference": 1.21, "mean_absolute_difference_as_percent_of_the_mean_size": 562.8, "mean_absolute_difference_in_changes_between_members_as_percent_of_their_mean_size": 80.0}, "ωB97M-V on a cluster against r²SCAN+rVV10": {"on_each_member's_sign": {"agree": 2, "disagree": 0}, "on_each_pair's_order": {"agree": 1, "disagree": 0}, "mean_difference": -0.045, "mean_absolute_difference_as_percent_of_the_mean_size": 20.9, "mean_absolute_difference_in_changes_between_members_as_percent_of_their_mean_size": 6.7}}}, {"quantity": "the adsorption energy, in eV", "methods_and_checks": ["Plane-wave PAW DFT on slabs in VASP 6.6.1, with no zero-point terms. A learned potential proposed the structures, r²SCAN+rVV10 converged them, and any other method is a single point on those. This sort of step hasn't been checked against measurements. Where 17 of our saddles' energies from the gas were set against experiments, mostly for small molecules on silicon and metals, r²SCAN+rVV10 was off by 0.38 eV on average (70% of their mean size), and too low in 16. On the same structures the error was 0.30 eV (55%) in rev-vdW-DF2, 0.28 eV (51%) in RPBE. These checks, and any counts of repeated searches, are from calculations in our DFT code, another code. On our DFT code's structures for 81 cases, VASP's barriers and energies differed from that code's by a mean 0.016 eV in r²SCAN+rVV10 (1.4% of their mean size), by 0.009 eV or less in HSE06-D3(BJ) and RPBE (under 1%), and by 0.031 eV in rev-vdW-DF2 (3%). In the 38 quickest of 64 cases that were repeated whole, r²SCAN+rVV10's values differed by a median 0.013 eV (1%). But three of those searches ended with another path or site, and had values up to fourfold, or 1.5 eV, apart. RPBE has no dispersion term, so can put a state that dispersion binds, as it does a large adsorbed molecule, far too high. The methods' agreement is therefore also counted without it. A value “on a cluster” is a hybrid's on the slab, corrected to the named method on a cluster that is cut from it, and so isn't independent of that hybrid's."], "members": [{"member": "Se(SiMe₃)₂", "r²SCAN+rVV10": -1.36, "HSE06-D3(BJ)": -1.46, "rev-vdW-DF2": -1.3, "RPBE": 0.05, "ωB97M-V on a cluster": -1.4}, {"member": "Te(SiMe₃)₂", "r²SCAN+rVV10": -1.4, "HSE06-D3(BJ)": -1.51, "rev-vdW-DF2": -1.36, "RPBE": 0.01, "ωB97M-V on a cluster": -1.42}], "agreement": {"margin": 0.03, "all methods but RPBE and ωB97M-V on a cluster": {"on_each_member's_sign": {"agree": 2, "disagree": 0}, "on_each_pair's_order": {"agree": 1, "disagree": 0}}, "all methods": {"on_each_member's_sign": {"agree": 0, "disagree": 1, "too_close_to_tell": 1}, "on_each_pair's_order": {"agree": 0, "disagree": 0, "too_close_to_tell": 1}}, "HSE06-D3(BJ) against r²SCAN+rVV10": {"on_each_member's_sign": {"agree": 2, "disagree": 0}, "on_each_pair's_order": {"agree": 1, "disagree": 0}, "mean_difference": -0.105, "mean_absolute_difference_as_percent_of_the_mean_size": 7.6, "mean_absolute_difference_in_changes_between_members_as_percent_of_their_mean_size": 25.0}, "rev-vdW-DF2 against r²SCAN+rVV10": {"on_each_member's_sign": {"agree": 2, "disagree": 0}, "on_each_pair's_order": {"agree": 1, "disagree": 0}, "mean_difference": 0.05, "mean_absolute_difference_as_percent_of_the_mean_size": 3.6, "mean_absolute_difference_in_changes_between_members_as_percent_of_their_mean_size": 50.0}, "RPBE against r²SCAN+rVV10": {"on_each_member's_sign": {"agree": 0, "disagree": 1, "too_close_to_tell": 1}, "on_each_pair's_order": {"agree": 1, "disagree": 0}, "mean_difference": 1.41, "mean_absolute_difference_as_percent_of_the_mean_size": 102.2, "mean_absolute_difference_in_changes_between_members_as_percent_of_their_mean_size": 0.0}, "ωB97M-V on a cluster against r²SCAN+rVV10": {"on_each_member's_sign": {"agree": 2, "disagree": 0}, "on_each_pair's_order": {"agree": 0, "disagree": 0, "too_close_to_tell": 1}, "mean_difference": -0.03, "mean_absolute_difference_as_percent_of_the_mean_size": 2.2, "mean_absolute_difference_in_changes_between_members_as_percent_of_their_mean_size": 50.0}}}, {"quantity": "the reaction energy, in eV", "methods_and_checks": ["Plane-wave PAW DFT on slabs in VASP 6.6.1, with no zero-point terms. A learned potential proposed the structures, r²SCAN+rVV10 converged them, and any other method is a single point on those. This sort of step hasn't been checked against measurements. Where 17 of our saddles' energies from the gas were set against experiments, mostly for small molecules on silicon and metals, r²SCAN+rVV10 was off by 0.38 eV on average (70% of their mean size), and too low in 16. On the same structures the error was 0.30 eV (55%) in rev-vdW-DF2, 0.28 eV (51%) in RPBE. These checks, and any counts of repeated searches, are from calculations in our DFT code, another code. On our DFT code's structures for 81 cases, VASP's barriers and energies differed from that code's by a mean 0.016 eV in r²SCAN+rVV10 (1.4% of their mean size), by 0.009 eV or less in HSE06-D3(BJ) and RPBE (under 1%), and by 0.031 eV in rev-vdW-DF2 (3%). In the 38 quickest of 64 cases that were repeated whole, r²SCAN+rVV10's values differed by a median 0.013 eV (1%). But three of those searches ended with another path or site, and had values up to fourfold, or 1.5 eV, apart. RPBE has no dispersion term, so can put a state that dispersion binds, as it does a large adsorbed molecule, far too high. The methods' agreement is therefore also counted without it. A value “on a cluster” is a hybrid's on the slab, corrected to the named method on a cluster that is cut from it, and so isn't independent of that hybrid's."], "members": [{"member": "Se(SiMe₃)₂", "note": "In RPBE another of its products lies lower.", "r²SCAN+rVV10": -0.77, "HSE06-D3(BJ)": -0.82, "rev-vdW-DF2": -0.78, "RPBE": -0.31}, {"member": "Te(SiMe₃)₂", "r²SCAN+rVV10": -0.99, "HSE06-D3(BJ)": -1.03, "rev-vdW-DF2": -0.98, "RPBE": -0.52}], "agreement": {"margin": 0.03, "all methods but RPBE": {"on_each_member's_sign": {"agree": 2, "disagree": 0}, "on_each_pair's_order": {"agree": 1, "disagree": 0}}, "all methods": {"on_each_member's_sign": {"agree": 2, "disagree": 0}, "on_each_pair's_order": {"agree": 1, "disagree": 0}}, "HSE06-D3(BJ) against r²SCAN+rVV10": {"on_each_member's_sign": {"agree": 2, "disagree": 0}, "on_each_pair's_order": {"agree": 1, "disagree": 0}, "mean_difference": -0.045, "mean_absolute_difference_as_percent_of_the_mean_size": 5.1, "mean_absolute_difference_in_changes_between_members_as_percent_of_their_mean_size": 4.5}, "rev-vdW-DF2 against r²SCAN+rVV10": {"on_each_member's_sign": {"agree": 2, "disagree": 0}, "on_each_pair's_order": {"agree": 1, "disagree": 0}, "mean_difference": 0.0, "mean_absolute_difference_as_percent_of_the_mean_size": 1.1, "mean_absolute_difference_in_changes_between_members_as_percent_of_their_mean_size": 9.1}, "RPBE against r²SCAN+rVV10": {"on_each_member's_sign": {"agree": 2, "disagree": 0}, "on_each_pair's_order": {"agree": 1, "disagree": 0}, "mean_difference": 0.465, "mean_absolute_difference_as_percent_of_the_mean_size": 52.8, "mean_absolute_difference_in_changes_between_members_as_percent_of_their_mean_size": 4.5}}}]}